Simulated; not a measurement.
{"formula": "Nb3Ag2", "space_group": "I4/mmm", "property": "Bader charges", "method": {"name": "r²SCAN, with Bader's analysis of the density", "program": "our DFT code", "known_error": "In our tests on over 100 crystals, our DFT code's and VASP's mean charges of an element differed by 0.01 e in the median, and by about 0.3 e at most, in perchlorates, where our DFT code's match a calculation with all the electrons."}, "notes": ["Sites are numbered by element in the order of the structure's list, and are given only where an element's atoms differ by 0.05 e or more.", "A Bader charge is not an oxidation state: in a salt it's usually smaller, and in an alloy it also counts how the atoms share the space.", "Our own script averages the atoms' charges, and gives any maximum of the density on a bond between two like atoms of a non-metal or metalloid to those atoms.", "Electrons between the atoms, as in an electride, count as an atom's unless the density has a maximum there."], "values": {"mean_charges_e": {"Nb": 0.35, "Ag": -0.52}, "charges_of_unlike_sites_e": {"Nb1": 0.1, "Nb2": 0.47}, "mean_basin_volumes_Å3": {"Nb": 17.0, "Ag": 18.7}}, "structure": {"cell": {"a": 3.374, "c": 15.528}, "sites": [["Nb", "2a", 0, 0, 0], ["Nb", "4e", 0, 0, 0.4039], ["Ag", "4e", 0, 0, 0.2027]], "relaxed_in": "r²SCAN", "starting_structure": "a calculated one from the Open Quantum Materials Database"}, "ground_state": {"method": "r²SCAN", "program": "our DFT code", "energy_above_hull_meV_per_atom": 112, "magnetic_order": "none"}, "run_times": {"this_property": ["Our DFT code, r²SCAN single point with Bader charges (5 atoms, 1,125 k-points): 12 s on 4 vCPUs (AMD EPYC)."]}}